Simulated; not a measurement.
{"formula": "NbO2", "space_group": "I4_1/a", "property": "vacancy", "of": {"defect": "Nb vacancy", "charge": 0}, "method": {"name": "r²SCAN supercell, relaxed in a fixed cell", "program": "dft", "known_error": "In 25 pure metals the vacancy's energy was 0.3 eV from the measured one on average and up to 1.1 eV off, and five vacancies other than O's in compounds with a gap were 0.2 to 1.1 eV too low; no alloy or metallic compound was checked, and of magnetic compounds only two oxides, whose O vacancies were 0.3 and 0.9 eV too high."}, "notes": ["Only the neutral defect was calculated, though in a crystal with a gap a charged one may cost less.", "The remaining notes are on the crystal's structure and ground state.", "A crystal with this formula and space group has been made, but this one began from another, predicted structure, and needn't have the same arrangement of atoms."], "values": {"formation_energy_with_its_atom_put_in_its_element_eV": null, "element_as": null, "change_of_net_moment_muB": null}, "structure": {"origin_choice": 2, "cell": {"a": 9.688, "c": 5.991}, "sites": [["Nb", "16f", 0.0115, 0.0078, 0.2767], ["O", "16f", 0.1027, 0.4012, 0.0078], ["O", "16f", 0.1094, 0.3851, 0.4868]], "relaxed_in": "r²SCAN", "starting_structure": "a calculated one from the Open Quantum Materials Database"}, "ground_state": {"method": "r²SCAN", "program": "dft", "energy_above_hull_meV_per_atom": 0, "magnetic_order": "none"}, "notes_on_the_results": {"notes": ["Its energy isn't settled. With the atom put back, the supercell doesn't return to the crystal's state, but stays 0.58 eV above it. In a supercell of 96 atoms that repeats every 11.4 Å, the calculation gave 2.60 eV for the vacancy, against bcc Nb (space group Im-3m). That is after 0.09 eV was taken off, by an estimate, for electrons or holes that crowd the bands. Relaxed again without the vacancy, the supercell stays 0.58 eV above the undistorted crystal, so the vacancy is set against the undistorted one, with only 0.05 eV taken off for that. A lone vacancy's energy in this crystal may be very different, so nothing here counts as a value. A learned potential (PET-OMat) gave DFT its first guess. Ten further starting structures for DFT had a new bond or two between the vacancy's anions, or one anion moved into the empty site. Those gave no clearly lower form.", "The remaining notes are on the crystal's structure and ground state.", "At its size, the gap in r²SCAN is typically 20 to 40% too narrow, by our tests, and can be under half the real one."]}, "run_times": {"this_property": ["The learned potential PET-OMat, relaxations of a supercell with a vacancy (95 atoms, 1 defect position): 73 s on 16 vCPUs (Intel Xeon).", "r²SCAN relaxation in a fixed cell, 15 runs (2×2×2 k-mesh): from 76 s (95 atoms, 14 steps) to 2.9 min (95 atoms, 20 steps) on 16 vCPUs (AMD EPYC), summing to 28 min.", "r²SCAN single point, 32 runs: from 23 s (24 atoms, 128 k-points) to 98 s (95 atoms, 32 k-points) on 16 vCPUs (AMD EPYC), summing to 31 min.", "r²SCAN single point (24 atoms, 32 k-points): 9 s on 4 vCPUs (AMD EPYC).", "Together these used 16 vCPU-hours.", "Its runs, timed or not, include those on the perfect crystal, but not any shared ones behind its element's energy."]}}